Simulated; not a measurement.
{"formula": "C6H6N2O2", "space_group": "P2_1/c", "property": "effective masses", "method": {"name": "r²SCAN+rVV10 without spin–orbit coupling or phonons, as the bare bands' conductivity masses, averaged over each edge's carriers at 300 K", "program": "The DFT code and BoltzTraP2 26.3.1", "known_error": "We have no test on crystals of molecules or on bands as narrow as its electrons', whose masses depend strongly on the functional, and whose real carriers often hop as small polarons."}, "notes": ["A carrier's mass is the harmonic mean over directions.", "The distance to the next band is the least at one k-point, among the states within 0.1 eV of the edge.", "Coordinates of k are in the reciprocal axes of the conventional cell."], "caution": "The crystal's structure or ground state is in some doubt; see the notes after the results.", "structure": {"cell": {"a": 8.363, "b": 5.967, "c": 14.078, "beta": 122.7}, "sites": [["C", "4e", 0.0359, 0.2006, 0.1804], ["C", "4e", 0.0539, 0.7299, 0.6089], ["C", "4e", 0.1194, 0.1154, 0.9401], ["C", "4e", 0.1276, 0.6015, 0.4047], ["C", "4e", 0.2119, 0.0855, 0.2332], ["C", "4e", 0.2169, 0.6317, 0.6943], ["H", "4e", 0.031, 0.1327, 0.7092], ["H", "4e", 0.0587, 0.6055, 0.0786], ["H", "4e", 0.2624, 0.6881, 0.4435], ["H", "4e", 0.3515, 0.7194, 0.7336], ["H", "4e", 0.3756, 0.1642, 0.8451], ["H", "4e", 0.4943, 0.0873, 0.3592], ["O", "4e", 0.2762, 0.085, 0.5554], ["O", "4e", 0.4407, 0.1194, 0.0719], ["N", "4e", 0.2871, 0.2204, 0.0268], ["N", "4e", 0.3719, 0.1777, 0.3188]], "relaxed_in": "r²SCAN+rVV10", "starting_structure": "a measured one from the Crystallography Open Database"}, "values": {"electron_mass_mₑ": 4.4, "electron_masses_by_direction_mₑ": {"normal to the bc plane": 2.5, "along b": 5.3, "along c": 12}, "electron_density_of_states_mass_mₑ": 7.0, "effective_density_of_conduction_states_at_300_K_per_cm3": 4.7e+20, "conduction_bottom_at": "near k = (0, 0.33, 0)", "distance_to_the_next_conduction_band_eV": 0.0, "hole_mass_mₑ": 2.6, "hole_masses_by_direction_mₑ": {"at 23° from the normal to the bc plane": 1.4, "at 2° from [10−1]": 3.5, "along b": 6.7}, "hole_density_of_states_mass_mₑ": 2.9, "effective_density_of_valence_states_at_300_K_per_cm3": 1.2e+20, "valence_top_at": "zone-boundary point k = (0.5, 0, 0)", "distance_to_the_next_valence_band_eV": 0.14}, "ground_state": {"method": "r²SCAN+rVV10", "program": "dft", "energy_above_hull_meV_per_atom": 375, "magnetic_order": "none"}, "notes_on_the_results": {"notes": ["The remaining notes are on the crystal's structure and ground state.", "Its volume ends 8% smaller than in the measured structure from which it began. The calculation leaves out thermal and zero-point expansion.", "Another structure of this formula, a measured one (COD 2006588) in space group P2_1/c too, made of separate C₆H₆O₂N₂ molecules whose atoms are bonded differently, lies 217 meV per atom below the crystal.", "In our tests on crystals of molecules, so narrow a gap in r²SCAN+rVV10 was typically 25 to 40% narrower than HSE06's, which may itself be too narrow."]}, "run_times": {"this_property": ["r²SCAN+rVV10 single point with band energies, 6 runs (64 atoms, 18 k-points): from 7 s (bands at 1 k-point) to 2.0 min (bands at 320 k-points) on 16 vCPUs (Intel Xeon), summing to 6.1 min.", "BoltzTraP2, band interpolation and Boltzmann transport (64 atoms, 8 bands, 510 irreducible k-points): 5 s on 4 vCPUs (AMD EPYC).", "Together these used 98 vCPU-minutes."]}}